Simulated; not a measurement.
{"series": "Interstitial H, in a stack of amorphous Al₂O₃ between W(110) electrodes with 6.2 more O per nm², by its depth", "what_changes": "its depth", "about": "These values are gathered from the members' own records, and the series may have further members that aren't given here. A pair of members is compared in the methods that have both. The methods disagree on it if two put it in opposite orders, each by more than any stated margin, and it's otherwise too close to tell if one is within that margin. Signs are counted likewise. A percentage is null where the mean size is within the margin. Agreement between methods doesn't show that they're right.", "quantities": [{"quantity": "the formation energy at the electrode's Fermi level, with atoms from their elements, in eV", "methods_and_checks": ["Plane-wave PAW DFT, with waves that fade out about a cutoff of 510 eV and end at 561, a shifted 2×2×1 k-mesh and 0.2 eV of Gaussian smearing, extrapolated to none. The meta-GGA r²SCAN relaxed all the atoms, and so did the screened hybrid HSE06 for a defect that was put over 3.5 Å into the oxide. The other values, with the meta-GGA LAK's and the GGA PBEsol's, are single points on r²SCAN's structures. Each functional's last run had a search for lower electronic states, and a free spin unless a note says otherwise. A hybrid gives the oxide the widest gap of these, and is the least suited to the metal. Against 10 measured barriers for electrons, in stacks with stoichiometric interfaces, HSE06 was 1.34 eV off on average (42% of their size), mostly too low. That failed our check, as it did no better between like cases than predicting no change. Against 8 measured barriers for electrons, in stacks with oxidised interfaces, HSE06 was 0.80 eV off on average (25% of their size), mostly too low. That failed our check, as it did no better between like cases than predicting no change. A defect's shift of the barrier had the measured sign in 9 of 9 cases in HSE06, as a median over sites, though 7 of those medians were under 0.1 eV. No formation energy or size of a shift was checked. The members also differ in their sites' own bonding. The cell is neutral, so any charge on the defect comes from the electrodes, whose Fermi level sets it. Every value is for this cell's 8.8 × 10¹³ defects per cm², with no correction to a lone defect. Inside the oxide that density favours smaller charges, lowers a positive defect's levels and raises a negative one's. No value has vibrations or temperature. "], "members": [{"member": "3.8 Å inside the electrode from interface 1", "HSE06": 0.76, "LAK": 0.94, "r²SCAN": 0.79, "PBEsol": 0.59}, {"member": "1.2 Å from the electrode's outer plane at interface 1", "HSE06": -0.61, "LAK": -0.52, "r²SCAN": -0.58, "PBEsol": -0.68}, {"member": "8.6 Å from the electrode's outer plane at interface 1, in the amorphous Al₂O₃", "note": "Its charge state is −1 in HSE06, LAK and r²SCAN. By a continuum model that is good to about a factor of two, with a charge of −1 its periodic copies raise the formation energy by roughly 0.1 eV, against a lone defect's between the same electrodes.", "HSE06": -0.63, "LAK": -0.76, "r²SCAN": -0.68}], "agreement": {"margin": 0.05, "all methods": {"on_each_member's_sign": {"agree": 3, "disagree": 0}, "on_each_pair's_order": {"agree": 2, "disagree": 0, "too_close_to_tell": 1}}, "LAK against HSE06": {"on_each_member's_sign": {"agree": 3, "disagree": 0}, "on_each_pair's_order": {"agree": 2, "disagree": 0, "too_close_to_tell": 1}, "mean_difference": 0.0467, "mean_absolute_difference_as_percent_of_the_mean_size": 20.0, "mean_absolute_difference_in_changes_between_members_as_percent_of_their_mean_size": 22.3}, "r²SCAN against HSE06": {"on_each_member's_sign": {"agree": 3, "disagree": 0}, "on_each_pair's_order": {"agree": 2, "disagree": 0, "too_close_to_tell": 1}, "mean_difference": 0.00333, "mean_absolute_difference_as_percent_of_the_mean_size": 5.5, "mean_absolute_difference_in_changes_between_members_as_percent_of_their_mean_size": 5.8}, "PBEsol against HSE06": {"on_each_member's_sign": {"agree": 2, "disagree": 0}, "on_each_pair's_order": {"agree": 1, "disagree": 0}, "mean_difference": -0.12, "mean_absolute_difference_as_percent_of_the_mean_size": 17.5, "mean_absolute_difference_in_changes_between_members_as_percent_of_their_mean_size": 7.3}}}, {"quantity": "the shift of the electron barrier at the nearer interface, in eV", "methods_and_checks": ["Plane-wave PAW DFT, with waves that fade out about a cutoff of 510 eV and end at 561, a shifted 2×2×1 k-mesh and 0.2 eV of Gaussian smearing, extrapolated to none. The meta-GGA r²SCAN relaxed all the atoms, and so did the screened hybrid HSE06 for a defect that was put over 3.5 Å into the oxide. The other values, with the meta-GGA LAK's and the GGA PBEsol's, are single points on r²SCAN's structures. Each functional's last run had a search for lower electronic states, and a free spin unless a note says otherwise. A hybrid gives the oxide the widest gap of these, and is the least suited to the metal. Against 10 measured barriers for electrons, in stacks with stoichiometric interfaces, HSE06 was 1.34 eV off on average (42% of their size), mostly too low. That failed our check, as it did no better between like cases than predicting no change. Against 8 measured barriers for electrons, in stacks with oxidised interfaces, HSE06 was 0.80 eV off on average (25% of their size), mostly too low. That failed our check, as it did no better between like cases than predicting no change. A defect's shift of the barrier had the measured sign in 9 of 9 cases in HSE06, as a median over sites, though 7 of those medians were under 0.1 eV. No formation energy or size of a shift was checked. The members also differ in their sites' own bonding. The cell is neutral, so any charge on the defect comes from the electrodes, whose Fermi level sets it. Every value is for this cell's 8.8 × 10¹³ defects per cm², with no correction to a lone defect. Inside the oxide that density favours smaller charges, lowers a positive defect's levels and raises a negative one's. No value has vibrations or temperature. "], "members": [{"member": "3.8 Å inside the electrode from interface 1", "HSE06": 0.02, "LAK": 0.02, "r²SCAN": 0.02, "PBEsol": 0.02}, {"member": "1.2 Å from the electrode's outer plane at interface 1", "HSE06": 0.01, "LAK": 0.01, "r²SCAN": 0.01, "PBEsol": 0.0}], "agreement": {"margin": 0.02, "all methods": {"on_each_member's_sign": {"agree": 0, "disagree": 0, "too_close_to_tell": 2}, "on_each_pair's_order": {"agree": 0, "disagree": 0, "too_close_to_tell": 1}}, "LAK against HSE06": {"on_each_member's_sign": {"agree": 0, "disagree": 0, "too_close_to_tell": 2}, "on_each_pair's_order": {"agree": 0, "disagree": 0, "too_close_to_tell": 1}, "mean_difference": 0.0, "mean_absolute_difference_as_percent_of_the_mean_size": null, "mean_absolute_difference_in_changes_between_members_as_percent_of_their_mean_size": null}, "r²SCAN against HSE06": {"on_each_member's_sign": {"agree": 0, "disagree": 0, "too_close_to_tell": 2}, "on_each_pair's_order": {"agree": 0, "disagree": 0, "too_close_to_tell": 1}, "mean_difference": 0.0, "mean_absolute_difference_as_percent_of_the_mean_size": null, "mean_absolute_difference_in_changes_between_members_as_percent_of_their_mean_size": null}, "PBEsol against HSE06": {"on_each_member's_sign": {"agree": 0, "disagree": 0, "too_close_to_tell": 2}, "on_each_pair's_order": {"agree": 0, "disagree": 0, "too_close_to_tell": 1}, "mean_difference": -0.005, "mean_absolute_difference_as_percent_of_the_mean_size": null, "mean_absolute_difference_in_changes_between_members_as_percent_of_their_mean_size": null}}}]}